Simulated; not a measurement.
{"formula": "Tl2MgUSe4", "space_group": "P2/m", "property": "effective masses", "method": {"name": "r²SCAN+rVV10 without spin–orbit coupling or phonons, as the bare bands' conductivity masses, averaged over each edge's carriers at 300 K", "program": "The DFT code and BoltzTraP2 26.3.1", "known_error": "We have no test on magnets or on f bands, whose masses depend strongly on the functional."}, "notes": ["A carrier's mass is the harmonic mean over directions.", "The distance to the next band is the least at one k-point, among the states within 0.1 eV of the edge.", "The moments are held in their order, which a real crystal may have lost at 300 K. Another order, even of nearly the same energy, can halve or double a heavy mass.", "Values are capped at 50 mₑ. A heavier mass is only rough, and the interpolation's noise can make it far too light.", "In reality an actinide's 5f bands are much changed by spin–orbit coupling and by correlation, which are left out, so the figures for any edge that is made of them are only a rough guide.", "The remaining notes are on the crystal's structure and ground state.", "A partly filled 5f shell has several states in r²SCAN, and a calculation can end in one that is up to 0.1 eV per atom above the lowest, with another gap and another ranking of the magnetic orders.", "The ground state's moments on uranium are the spins alone, without the orbital moments that spin–orbit coupling brings. The real moments on uranium, and their order, may be quite different, or they may vanish.", "r²SCAN puts the filled 5f levels of uranium too high and the empty ones too low, so the real gap may be much wider than r²SCAN's.", "With spin–orbit coupling a gap in r²SCAN+rVV10 is usually too narrow, so it needn't be nearer the real one than the gap without.", "r²SCAN+rVV10 can choose the wrong magnetic order, or give one to a crystal that really has none."], "caution": "Some of these results are doubtful; see the notes after them.", "values": {"electron_mass_mₑ": 3.0, "electron_masses_by_direction_mₑ": {"along b": 2.0, "at 3° from a": 2.1, "at 3° from the normal to the ab plane": 39}, "electron_density_of_states_mass_mₑ": 2.6, "effective_density_of_conduction_states_at_300_K_per_cm3": 1.1e+20, "distance_to_the_next_conduction_band_of_its_spin_eV": 0.18, "hole_mass_mₑ": 2.1, "hole_masses_by_direction_mₑ": {"along b": 0.76, "along a": 7.5, "normal to the ab plane": "over 50"}, "hole_density_of_states_mass_mₑ": 3.1, "effective_density_of_valence_states_at_300_K_per_cm3": 1.4e+20, "distance_to_the_next_valence_band_of_its_spin_eV": 0.33}, "structure": {"cell": {"a": 6.926, "b": 4.141, "c": 8.058, "beta": 107.24}, "sites": [["Tl", "1a", 0, 0, 0], ["Tl", "1e", 0.5, 0.5, 0], ["Mg", "1f", 0, 0.5, 0.5], ["U", "1g", 0.5, 0, 0.5], ["Se", "2m", 0.2298, 0, 0.6969], ["Se", "2n", 0.2601, 0.5, 0.2935]], "relaxed_in": "r²SCAN+rVV10", "starting_structure": "a calculated one from the Alexandria database"}, "ground_state": {"method": "r²SCAN+rVV10", "program": "dft", "energy_above_hull_meV_per_atom": 18, "magnetic_order": "antiferromagnetic"}, "notes_on_the_results": {"notes": ["Spin–orbit coupling, which is left out, takes much of r²SCAN+rVV10's gap, so the real masses may be far from these, and even several times lighter.", "Holes: 0.76 mₑ along b, 7.46 along a and 2500 normal to the ab plane, with a harmonic mean of 2.08. Their density-of-states mass, with all bands and valleys, is 3.13 mₑ. At the edge's own wavevector, the next band of its spin lies 0.40 eV lower. Among the states within 0.1 eV of the edge, that vertical distance falls to about 0.33 eV.", "The gap of these bands, 0.48 eV, is well under HSE06's, 1.67, so their edges may be other states than the real ones, or have other shapes.", "The magnetic cell is twice as large as the crystal's primitive cell. That folds the bands, so the next band can be the same one, brought from another wavevector."]}, "run_times": {"this_property": ["r²SCAN+rVV10 single point with band energies, 5 runs (16 atoms, 192 k-points, spin-polarised): from 57 s (bands at 39 k-points) to 2.6 min (bands at 320 k-points) on 16 vCPUs, summing to 9.3 min.", "BoltzTraP2, band interpolation and Boltzmann transport (16 atoms, 10 bands, 502 irreducible k-points): 4 s on 4 vCPUs (AMD EPYC).", "Together these used 2.5 vCPU-hours."]}}